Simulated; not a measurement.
{"formula": "HfAg", "space_group": "P4/nmm", "property": "relaxed structure and ground state", "method": {"name": "LAK", "program": "VASP 6.6.1", "in_general": "The crystal is relaxed with density functional theory in VASP, a plane-wave PAW code, using LAK, a meta-GGA functional, with spin. DFT starts from a learned potential's guess (PET-MAD or PET-OMat) where that lies near the starting structure, and from the starting structure too where the guess goes far. A few collinear magnetic orders are tried wherever a moment survives, and the relaxation keeps the starting symmetry unless such an order lowers it. All this is at 0 K, for perfectly ordered crystals, without zero-point energy, spin–orbit coupling, a Hubbard U or long-range dispersion forces. VASP gives the energies, forces and stresses, and our own optimiser moves the atoms and the cell, with the stress corrected for the finite cutoff."}, "values": {"volume_Å3_per_atom": 20.47, "density_g_per_cm3": 11.61, "formation_energy_eV_per_atom": 0.01, "band_gap_eV": 0.0, "magnetic_order": "none"}, "structure": {"origin_choice": 2, "cell": {"a": 3.463, "c": 6.83}, "sites": [["Hf", "2c", 0.25, 0.25, 0.1375], ["Ag", "2c", 0.25, 0.25, 0.6163]], "relaxed_in": "LAK", "starting_structure": "a calculated one from the Materials Project", "before_relaxation": {"space_group": "P4/nmm", "origin_choice": 2, "cell": {"a": 3.422, "c": 6.572}, "sites": [["Hf", "2c", 0.25, 0.25, 0.1415], ["Ag", "2c", 0.25, 0.25, 0.6159]]}}, "notes_on_the_results": {"notes": ["Relaxed HfAg: space group P4/nmm, 4 atoms in the primitive cell, 20.47 Å³ per atom, 11.61 g/cm³", "Neighbours: Hf has 6 Ag (4 at 2.97, 1 at 3.27 and 1 at 3.56 Å) and 8 Hf (4 at 3.09 and 4 at 3.46 Å). Ag has 8 Ag (4 at 2.92 and 4 at 3.46 Å) and 6 Hf (4 at 2.97, 1 at 3.27 and 1 at 3.56 Å).", "Formation energy: 0.010 eV per atom, from hcp Hf (space group P6_3/mmc) and fcc Ag (space group Fm-3m).", "Magnetism: no moments. No lower state came from starting with parallel spins.", "Band gap (LAK): none, so it is a metal. The density of states at the Fermi level, averaged over about 0.1 eV, is 0.56 per eV per atom."]}, "run_times": {"this_calculation": ["VASP, LAK single point, 3 runs (4 atoms, light settings): from 43 s (294 k-points) to 85 s (294 k-points, spin-polarised) on 4 vCPUs (Intel Xeon), summing to 3.0 min.", "The learned potential PET-OMat, finite-difference Hessian to precondition DFT's relaxation, 2 runs (4 atoms): 10 to 15 s each on 4 vCPUs (AMD EPYC).", "VASP, LAK relaxation (4 atoms, 294 k-points, 5 steps): 4.1 min on 4 vCPUs (Intel Xeon).", "VASP, LAK relaxation (4 atoms, 1,280 k-points, 4 steps): 6.6 min on 16 vCPUs (Intel Xeon).", "VASP, LAK single point with band energies (4 atoms, 512 k-points, bands at 148 k-points): 4.3 min on 4 vCPUs (Intel Xeon).", "Together these used 2.5 vCPU-hours."]}}